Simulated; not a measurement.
{"formula": "Ca4MgZn3", "space_group": "R-3m", "property": "orbital make-up of the electronic states", "method": {"name": "r²SCAN, with Löwdin's projections of the states", "program": "our DFT code", "known_error": "In our tests on 61 crystals, our DFT code and VASP agreed within 0.05 eV on a centre and 1 point on a share nine times in ten, but another choice of orbitals often changes a share by 10 to 60% of itself, and typically moves a centre by 0.1 eV, or by 0.3 for an early metal's d and 0.7 for a metal's p."}, "notes": ["Our DFT code projects the states on free atoms' orbitals, made orthogonal by Löwdin's method, and our own script averages over energy, so counts and shares are approximate.", "A shell's centre is the mean energy of the middle 80% of its filled states, over all its element's atoms, and its marks are the means around their 10% and 90% points. Its count includes its share of the bonds, so a formally empty shell has one too.", "In our tests against measurement (in arXiv:1505.05245 and arXiv:2007.11150), r²SCAN put the d states of Zn and Cd 1.6 to 3.2 eV too high.", "Energies are from the Fermi level, and states are counted down to −17 eV. A shell may have gaps between its marks, so its centre is a mean and needn't be a level. Weight in a distant band can pull a mark far out, and the centre too.", "Densities of states are of both spins, and are converged to about 5%, except beside narrow peaks and in dips. Those at the Fermi level are averaged over about 0.1 eV, so beside a steep edge they take in its tail.", "The empty d shell of Ca is projected on for the shares, and not for the counts.", "The d shell of Ca is wide enough to take in part of the neighbours' states, so its weight at the Fermi level can be too high."], "caution": "Some of these results are doubtful; see the notes after them.", "structure": {"cell": {"a": 5.27, "c": 25.883}, "sites": [["Ca", "6c", 0, 0, 0.1302], ["Ca", "6c", 0, 0, 0.3809], ["Mg", "3a", 0, 0, 0], ["Zn", "3b", 0, 0, 0.5], ["Zn", "6c", 0, 0, 0.2557]], "relaxed_in": "r²SCAN", "starting_structure": "a calculated one from the Alexandria database"}, "values": {"filled_shells": {"Zn 3d": {"electrons_per_atom": 10.0, "centre_eV": -7.11, "lower_mark_eV": -7.2, "upper_mark_eV": -7.0}}, "states_at_the_fermi_level_per_eV_per_atom": 0.69, "mean_states_per_eV_per_atom_in_ranges_from_the_fermi_level": {"−1.5 to 0 eV": 0.57, "−0.3 to 0 eV": 0.66, "0 to 0.3 eV": 0.65, "0 to 1.5 eV": 0.52}, "shares_at_the_fermi_level_percent": {"Ca 3d": 52, "the rest": 48}, "states_at_the_fermi_level_per_eV_per_atom_of_its_element": {"Ca 3d": 0.72, "Zn 3d": 0.005}}, "ground_state": {"method": "r²SCAN", "program": "our DFT code", "energy_above_hull_meV_per_atom": 37, "magnetic_order": "none"}, "notes_on_the_results": {"notes": ["Within 1.5 eV of the Fermi level the density of states, per eV and atom and averaged over about 0.1 eV, is highest (0.97) at −0.50 eV. It stays above half of that from −0.83 to +0.68 eV. Within 1.5 eV of the Fermi level it is lowest (0.29) at the lower end of that range.", "The rest of the states lies in shells that aren't named, such as most elements' outer s, or in no orbital, as between the atoms. At the Fermi level it is so large that the named shells are a poor description. Most metals' empty p shells aren't projected on, so their neighbours' counts and shares take in part of that weight."]}, "run_times": {"this_property": ["Our DFT code, r²SCAN single point with density of states, 2 runs (8 atoms, 8×8×8 k-mesh, 15×15×15 k-mesh for the density of states): 22 to 23 s each on 16 vCPUs (AMD EPYC).", "Of these, the runs added for the analysis of the shells (methods run: r²SCAN) used 6.1 vCPU-minutes.", "Of these, the runs added for the analysis of the Fermi level (methods run: r²SCAN) used 5.9 vCPU-minutes.", "A calculation may also rest on runs that weren't added for it."]}}